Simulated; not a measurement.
{"formula": "Ba3SrPd8", "space_group": "R3m", "property": "electric field gradients and quadrupole couplings", "method": {"name": "r²SCAN", "program": "our DFT code", "known_error": "In our tests on 74 crystals, 83 quadrupole couplings of various elements lay typically 10% from the measured ones, and within 25% four times in five, though small ones can be far off."}, "notes": ["The gradients are for atoms at rest. Vzz is the tensor's principal value of largest size. A coupling is the size of eQVzz/h, for the isotope's tabulated quadrupole moment Q (Stone, IAEA, INDC(NDS)-0833, 2021). A site's number counts its element's sites in the structure's order."], "caution": "Some of these results are doubtful; see the notes after them.", "values": {"sites": {"Ba1": {"Vzz_1e21_V_per_m2": 1.24, "asymmetry": 0.0, "Vzz_axis": "along c (towards a neighbouring Ba)", "isotope": "137Ba", "quadrupole_coupling_size_MHz": 7.06, "highest_NQR_line_MHz": 3.53}, "Ba2": {"Vzz_1e21_V_per_m2": 0.14, "asymmetry": 0.0, "Vzz_axis": "along c (towards a neighbouring Ba)", "isotope": "137Ba", "quadrupole_coupling_size_MHz": 0.818, "highest_NQR_line_MHz": 0.409}, "Ba3": {"Vzz_1e21_V_per_m2": -1.19, "asymmetry": 0.0, "Vzz_axis": "along c (towards a neighbouring Sr)", "isotope": "137Ba", "quadrupole_coupling_size_MHz": 6.81, "highest_NQR_line_MHz": 3.4}, "Sr": {"Vzz_1e21_V_per_m2": -0.2, "asymmetry": 0.0, "isotope": "87Sr", "quadrupole_coupling_size_MHz": 1.45, "highest_NQR_line_MHz": 0.242}, "Pd1": {"Vzz_1e21_V_per_m2": -13.4, "asymmetry": 0.0, "isotope": "105Pd", "quadrupole_coupling_size_MHz": 214, "highest_NQR_line_MHz": 64.2}, "Pd2": {"Vzz_1e21_V_per_m2": -14.7, "asymmetry": 0.0, "isotope": "105Pd", "quadrupole_coupling_size_MHz": 235, "highest_NQR_line_MHz": 70.5}, "Pd3": {"Vzz_1e21_V_per_m2": -13.7, "asymmetry": 0.08, "isotope": "105Pd", "quadrupole_coupling_size_MHz": 218, "highest_NQR_line_MHz": 65.4}, "Pd4": {"Vzz_1e21_V_per_m2": -14.5, "asymmetry": 0.07, "isotope": "105Pd", "quadrupole_coupling_size_MHz": 231, "highest_NQR_line_MHz": 69.1}}}, "structure": {"cell": {"a": 5.639, "c": 27.646}, "sites": [["Ba", "3a", 0, 0, 0], ["Ba", "3a", 0, 0, 0.125], ["Ba", "3a", 0, 0, 0.5004], ["Sr", "3a", 0, 0, 0.6254], ["Pd", "3a", 0, 0, 0.3124], ["Pd", "3a", 0, 0, 0.8128], ["Pd", "9b", 0.1665, 0.8335, 0.8971], ["Pd", "9b", 0.1673, 0.8327, 0.395]], "relaxed_in": "r²SCAN", "starting_structure": "a calculated one from the Alexandria database"}, "ground_state": {"method": "r²SCAN", "program": "our DFT code", "energy_above_hull_meV_per_atom": 7, "magnetic_order": "none"}, "notes_on_the_results": {"notes": ["At Ba2, a coarser mesh of k-points changes the gradient by 7%.", "The gradient at Pd1, Pd2, Pd3 and Pd4 is what is left of large parts that cancel. In our repeats of gradients over 0.3 × 10²¹ V/m² that passed our other checks, our DFT code's and VASP's sizes differed by over a quarter at 3 of 36 sites of Pd and 12 of 55 of Pt.", "At Sr, Pd1, Pd2, Pd3 and Pd4, a coarser mesh of k-points may change the gradient by up to a quarter, or by 0.04 × 10²¹ V/m² where it is small."]}, "run_times": {"this_property": ["Our DFT code, r²SCAN single point with electric field gradients (12 atoms, 864 k-points): 28 s on 16 vCPUs (AMD EPYC).", "Our DFT code, r²SCAN single point with electric field gradients (12 atoms, 392 k-points): 33 s on 4 vCPUs (AMD EPYC).", "Together these used 9.7 vCPU-minutes."]}}